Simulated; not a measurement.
{"formula": "TaCuSi", "space_group": "Pnma", "property": "relaxed structure and formation energy", "method": {"name": "r²SCAN", "program": "dft", "known_error": "On alloys and other crystals with few anions or none in our tests, it missed measured formation enthalpies by 0.05 eV per atom and volumes by 1.5% on average. Its competing phases and elements may have used any of our builds. Put on one zero, their energies agreed within 0.13 meV per atom in nine of ten, but about one magnetic run in fifty ended in another state."}, "notes": ["A learned potential took the relaxation's first steps, and DFT finished it. No distortion of lower symmetry was looked for, except any that an order of spins or orbitals brings, so the crystal may be unstable against one.", "The values with spin–orbit coupling rest on a further run, with no atom moved. All the others leave it out.", "The hull is built from a list of measured and predicted phases of these elements, in the same method. Most of those were relaxed by a learned potential and then loosely by DFT, which in a few left the potential's cell as it was.", "In our tests the cohesive energies of 22 transition metals missed by 0.4 eV per atom on average, and a compound carries its elements' errors in proportion.", "The states at the Fermi level are averaged over about 0.1 eV.", "The formation energy is relative to bcc Ta, fcc Cu and diamond Si.", "Our list of phases has no other structure of this formula, so none was compared."], "values": {"formation_energy_eV_per_atom": -0.419, "energy_above_hull_meV_per_atom": 15, "cohesive_energy_eV_per_atom": 5.93, "band_gap_eV": 0.0, "states_at_fermi_level_per_eV_per_atom": 0.09, "unenhanced_sommerfeld_coefficient_mJ_per_K2_per_mol_of_atoms": 0.22, "density_g_per_cm3": 10.96, "volume_Å3_per_atom": 13.76, "magnetic_order": "none", "formation_energy_with_spin_orbit_eV_per_atom": -0.421, "band_gap_with_spin_orbit_eV": 0.0, "states_at_fermi_level_with_spin_orbit_per_eV_per_atom": 0.08, "dimensions_of_bonding": 3, "is_polar": false, "nearest_neighbours_Å": {"Cu–Si": 2.33, "Ta–Si": 2.64}, "neighbours": {"Ta": "5 Si (2 at 2.64, 1 at 2.66 and 2 at 2.70 Å), 6 Cu (5 at 2.83 and 1 at 3.04 Å) and 4 Ta (2 at 3.05 and 2 at 3.33 Å)", "Cu": "4 Si (2 at 2.33, 1 at 2.35 and 1 at 2.36 Å), 6 Ta (5 at 2.83 and 1 at 3.04 Å) and 2 Cu at 2.89 Å [distorted cuboctahedron]", "Si": "4 Cu (2 at 2.33, 1 at 2.35 and 1 at 2.36 Å) and 5 Ta (2 at 2.64, 1 at 2.66 and 2 at 2.70 Å)"}, "shortest_distances_of_other_pairs_Å": {"Si–Si": 3.64}, "lowest_mixture_of_other_formulas": [{"formula": "Ta5Cu4Si4", "space_group": "I4/m", "share_of_atoms": 0.774, "formation_energy_eV_per_atom": -0.486, "structure_is_by_analogy": true}, {"formula": "Cu4Si", "space_group": "P2_13", "share_of_atoms": 0.119, "formation_energy_eV_per_atom": -0.081, "structure_is_from": "our own calculations"}, {"formula": "TaSi2", "space_group": "P6_422", "share_of_atoms": 0.107, "formation_energy_eV_per_atom": -0.46, "structure_is_from": "the Materials Project"}], "energy_above_that_mixture_meV_per_atom": 15}, "structure": {"cell": {"a": 6.237, "b": 3.677, "c": 7.202}, "sites": [["Ta", "4c", 0.0153, 0.25, 0.1689], ["Cu", "4c", 0.1575, 0.25, 0.5726], ["Si", "4c", 0.2822, 0.25, 0.8808]], "relaxed_in": "r²SCAN", "before_relaxation": {"source": "a calculated one from the Open Quantum Materials Database", "space_group": "Pnma", "cell": {"a": 6.26, "b": 3.69, "c": 7.27}, "sites": [["Ta", "4c", 0.0169, 0.25, 0.1681], ["Cu", "4c", 0.1553, 0.25, 0.5709], ["Si", "4c", 0.2794, 0.25, 0.8785]]}}, "notes_on_the_results": {"notes": ["The relaxed crystal is itself among the listed phases, one from OQMD.", "No lower state came from starting with parallel spins.", "It has no gap, as the valence and conduction bands overlap, by at least 0.39 eV.", "With spin–orbit coupling it has no gap, as the valence and conduction bands overlap by at least 0.18 eV. Without it there is none, as they overlap by at least 0.39 eV. The two overlaps come from different k-points, so a change in them needn't all be the coupling's."]}, "run_times": {"relaxation_and_ground_state": ["The learned potential PET-MAD, first guess at the structure, which DFT may not use (12 atoms): 10 s on 4 vCPUs (AMD EPYC).", "r²SCAN single point, 2 runs (12 atoms): 7 s (200 k-points, light settings) and 10 s (48 k-points, spin-polarised) on 4 vCPUs (Intel Xeon 6975P-C).", "r²SCAN single point (12 atoms, 200 k-points, spin-polarised, light settings): 3 s on one H100 GPU.", "r²SCAN single point, 2 runs (12 atoms): 5 s (200 k-points, spin-polarised, light settings) and 7 s (540 k-points) on 16 vCPUs (AMD EPYC).", "r²SCAN relaxation, 2 runs (12 atoms): 11 s (108 k-points, 6 steps) and 29 s (250 k-points, 4 steps) on 4 vCPUs (Intel Xeon).", "r²SCAN single point with band energies, 2 runs (12 atoms, 280 k-points): 3 s (bands at 246 k-points) and 3 s (bands at 742 k-points) on one H100 GPU.", "r²SCAN single point with band energies, 2 runs (12 atoms, 280 k-points): 21 s (bands at 62 k-points) and 27 s (bands at 35 k-points) on 4 vCPUs.", "r²SCAN single point with density of states (12 atoms, 108 k-points, 864-point k-mesh for the density of states): 12 s on 4 vCPUs (Intel Xeon 6975P-C).", "r²SCAN+SOC single point with density of states (12 atoms, 108 k-points, 864-point k-mesh for the density of states): 55 s on 16 vCPUs (Intel Xeon).", "r²SCAN+SOC single point with band energies (12 atoms, 108 k-points, bands at 15 k-points): 28 s on 4 vCPUs (Intel Xeon 6975P-C).", "Together these used 28 vCPU-minutes and 9 s of an H100."]}}